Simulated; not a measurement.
{"formula": "Sc3N2", "space_group": "P-3m1", "property": "Bader charges", "method": {"name": "r²SCAN, with Bader's analysis of the density", "program": "our DFT code", "known_error": "In our tests on over 100 crystals, our DFT code's and VASP's mean charges of an element differed by 0.01 e in the median, and by about 0.3 e at most, in perchlorates, where our DFT code's match a calculation with all the electrons."}, "notes": ["Sites are numbered by element in the order of the structure's list, and are given only where an element's atoms differ by 0.05 e or more.", "A Bader charge is not an oxidation state: in a salt it's usually smaller, and in an alloy it also counts how the atoms share the space.", "Our own script averages the atoms' charges, and gives any maximum of the density on a bond between two like atoms of a non-metal or metalloid to those atoms.", "Electrons between the atoms, as in an electride, count as an atom's unless the density has a maximum there."], "values": {"mean_charges_e": {"Sc": 1.55, "N": -1.99}, "charges_of_unlike_sites_e": {"Sc1": 1.76, "Sc2": 1.45}, "mean_basin_volumes_Å3": {"Sc": 11.6, "N": 14.7}, "electrons_outside_the_atoms_per_formula_unit": 0.68}, "structure": {"cell": {"a": 3.211, "c": 7.921}, "sites": [["Sc", "1a", 0, 0, 0], ["Sc", "2d", "1/3", "2/3", 0.3133], ["N", "2d", "1/3", "2/3", 0.8304]], "relaxed_in": "r²SCAN", "starting_structure": "a calculated one from the Alexandria database"}, "ground_state": {"method": "r²SCAN", "program": "our DFT code", "energy_above_hull_meV_per_atom": 13, "magnetic_order": "none"}, "notes_on_the_results": {"notes": ["The density has maxima away from the nuclei, whose 0.68 electrons per formula unit belong to no atom.", "The basins leave out 9% of the cell, where the density is under 0.001 electrons per bohr³ or belongs to no atom."]}, "run_times": {"this_property": ["Our DFT code, r²SCAN single point with Bader charges (5 atoms, 1,125 k-points): 8 s on 4 vCPUs (AMD EPYC)."]}}